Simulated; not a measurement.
{"property": "formation energy and charge levels of a defect in a 2D semiconductor or insulator", "host": "monolayer InSe (GaSe type)", "formula": "InSe", "defect": "Cl on a site of Se beside a vacancy on a site of Se in the same plane of atoms", "symbol": "Cl_Se–v_Se", "series": ["Atoms on a site of Se, beside a vacancy on a site of Se in the same plane of atoms, in monolayer InSe, with what is put in changing", "Monolayers with Cl on the site of an anion beside a vacancy on the site of an anion in the same plane of atoms, with the host changing"], "method": "Plane-wave PAW DFT in our DFT code, on a free-standing monolayer that repeats only in its plane, with no symmetry and no vibrations. r²SCAN+rVV10 made 74 rough relaxations in a cell of 36 sites at one k-point, from different sites, remade bonds, random moves and net spins, and from the lowest neutral shapes among 120 relaxations in a learned potential. The search had no starts from the learned potential PET-MAD. In 3,051 other cases its starts gave a neutral form over 0.1 eV (4% of a typical gap) below the other first starts' in 1.0%, and such a form of another defect in 2.4%. That test covered only neutral states. r²SCAN+rVV10 relaxed the lowest few at each charge in the main cell of 144 sites at Γ, and HSE06, which has no dispersion here, relaxed the lowest few of those, and each charge's shape at the next. r²SCAN+rVV10 also tried HSE06's lowest. rev-vdW-DF2 relaxed only r²SCAN+rVV10's lowest, or failing that HSE06's. Each of these three functionals has its own lattice, which is held. Forces were brought under 0.025 eV/Å. The charges from −2 to +2 were tried. The screened hybrid is a single point on HSE06's structure. It is r²SCAN with a share of exact exchange that follows the sheet's calculated screening, from 14% at short range to 100% at long range. Spin–orbit coupling is only in the values that name it, which are single points with any moment along the normal. Each listed charge's lowest state in the main cell was tested by our DFT code's search for lower electronic states. A charged cell is corrected to a lone defect by our own form of the dielectric-slab correction (after Komsa and others, Phys. Rev. X 4, 031044), with r²SCAN+rVV10's static polarisabilities and the far atoms' potentials. The large cell has 256 sites.", "lab_check_and_known_error": "This kind missed its lab check for levels, sites and ionisation energies, and passed it for the type of doping. The levels were measured by tunnelling in Mo and W dichalcogenides on substrates, while these sheets are free, and are themselves uncertain by 0.1 to 0.35 eV. With spin–orbit shifts added, HSE06's one-electron levels missed 21 measured depths by 0.30 eV on average (14% of the gap, against a mark of 10%), mostly by being shallower, and ordered 87% of clearly different pairs rightly. Its charge transition levels missed 12 by 0.29 eV (15%), the screened hybrid's by 0.27 (14%), and both ordered only 55% rightly. HSE06 had the measured type of doping in 24 of 26 cases, and the site, shape or spin in 10 of 14, some of them measured on thicker crystals, and two hosts' ionisation energies missed by 3% on average. Before doubtful measurements were set aside those were 25 of 29, 10 of 15 and, for three hosts, 6%. No formation energy was checked against a measurement. In r²SCAN+rVV10, and mostly in Mo and W dichalcogenides, a cell about twice as large moved formation energies and levels by 0.02 eV on average (under 1% of the mean energy or gap), though a shallow carrier's can move by 0.2. In that functional VASP repeated 49 formation energies to 0.02 eV on average (0.7% of their mean size), and 99 levels to under 0.01 eV (0.3% of the gap). In 59 cases from across this kind, a search with three times the starts found an HSE06 state that was over 0.1 eV lower (4% of a typical gap) at 10 of 195 charges, by up to 0.85 eV, though at none in a Mo or W dichalcogenide.", "definitions": "A defect counts as named while its guests stay near their sites and no other atom leaves its own by most of a bond. Other defects of the same atoms, such as swaps, weren't searched in full. Charge transition levels are thermodynamic, between the lowest shapes and spins found at each charge, and include the weakly screened energy of charging a sheet in vacuum. Of the band gaps, only the screened hybrid's and G₀W₀'s have that energy too, so a level just beyond another method's edge (a negative depth) can be inside a free sheet's gap. The screened hybrid's depths can be a few tenths of an eV too large, as its gap is mostly wider than G₀W₀'s and lacks spin–orbit coupling. A substrate or a dielectric would narrow the gap, and make donors and acceptors shallower. A carrier spreads over the cell if its mean weight on the outer half of the atoms is over 60% of that on all. A charge that is only such a carrier isn't counted, and a method that doesn't hold a charge has no value for its levels. A defect that is positive at mid-gap acts as a donor, and one that is negative as an acceptor, while a neutral one may still be a deep trap. There two charges are given where a level lies within 0.1 eV, and a neutral defect's spread carrier counts as given up. The screening length is 2π times the in-plane polarisability. One-electron levels are Kohn–Sham eigenvalues above that method's valence band, aligned by the far atoms with no charge correction. They're among the ten bands on either side of the last filled one, less those that spread over the cell. Without spin or spin–orbit coupling each holds two electrons. HSE06's solid reservoirs have r²SCAN+rVV10's cells, which are scaled to its own minimum unless they hold layers, chains or molecules. In a limit that is rich in one of the host's elements, the monolayer sets the other's, and no further compound is considered. A method in which the monolayer is unstable against its elements has no such limits. Heights count from the bent sheet, and nearest atoms are in Å from the defect's middle, with z along the normal. Moments are Hirshfeld's. A small v is a vacancy.", "notes": ["In r²SCAN+rVV10 the level to the charge -2 lies well inside the conduction band, and isn't listed."], "host_values": {"lattice_constants_Å": {"HSE06": [4.039], "r²SCAN+rVV10": [4.007], "rev-vdW-DF2": [4.049]}, "bonds_in_HSE06_Å": {"In–Se": [2.65], "In–In": [2.8]}, "band_gap_eV": {"HSE06": 2.27, "screened hybrid": 3.18, "r²SCAN+rVV10": 2.07, "rev-vdW-DF2": 1.46, "r²SCAN+rVV10 with spin–orbit coupling": 2.05, "G₀W₀ from r²SCAN, on HSE06's structure": 3.02}, "valence_band_from_the_vacuum_eV": {"HSE06": -6.43, "screened hybrid": -6.95, "r²SCAN+rVV10": -6.27, "rev-vdW-DF2": -6.16, "r²SCAN+rVV10 with spin–orbit coupling": -6.24}, "static_screening_length_in_r²SCAN+rVV10_Å": 40.1, "carriers_trapped_by_the_perfect_sheet": {"about": "In the same cells and methods, the sheet with no defect was searched for a pair of holes or of electrons that traps itself, from joined atoms and broken bonds, and in HSE06 for a single carrier, from a few distortions. A positive depth means that they are lower trapped than in the band, and a negative one that the state is metastable. No barrier to trapping was calculated, and none of this was checked against a measurement.", "states": [{"carriers": "a hole", "structure_in_HSE06": "No bond is made or broken. The largest moment is 0.09 μB, on Se.", "transition": "(+1/0)", "above_the_valence_band_eV": {"HSE06": -0.24, "screened hybrid": 0.2}}, {"carriers": "two holes", "structure_in_HSE06": "One In lies 1.09 Å outwards from a site of In, with 3 Se at 2.52 Å. One In lies 1.09 Å outwards from a site of In, with 3 Se at 2.52 Å. Those two sites are 2.80 Å apart, one above the other.", "transition": "(+2/0)", "above_the_valence_band_eV": {"HSE06": -0.41, "screened hybrid": -0.05, "r²SCAN+rVV10": -0.74}}]}, "formation_energy_eV_per_formula_unit": {"HSE06": -1.29, "r²SCAN+rVV10": -1.2, "rev-vdW-DF2": -0.89}}, "formation_energy_when_neutral_eV": {"from Cl₂ gas and solid Se (P3_121)": {"HSE06": 2.5, "r²SCAN+rVV10": 2.14, "rev-vdW-DF2": 1.68, "r²SCAN+rVV10 in the large cell": 2.15}, "on the two limits": "They are lower bounds, since a guest's own compounds with the host's elements may form first, which can raise them by several eV.", "In-rich, with Cl from Cl₂ gas": {"HSE06": -0.08, "r²SCAN+rVV10": -0.26, "rev-vdW-DF2": -0.1}, "Se-rich, with Cl from Cl₂ gas": {"HSE06": 2.5, "r²SCAN+rVV10": 2.14, "rev-vdW-DF2": 1.68}}, "energy_to_part_it_into_its_two_neutral_defects_eV": {"HSE06": 0.82, "r²SCAN+rVV10": 0.8, "rev-vdW-DF2": 0.36}, "charge_with_the_Fermi_level_at_mid_gap": {"HSE06": "+1 or 0", "screened hybrid": "+1 or 0", "r²SCAN+rVV10": "+1 or 0", "rev-vdW-DF2": "+1 or 0"}, "charges_stable_within_the_gap": {"HSE06": [1, 0, -1], "screened hybrid": [1, 0, -1]}, "charge_transition_levels": [{"transition": "(+2/+1)", "from_the_vacuum_eV": {"HSE06": -6.88, "screened hybrid": -6.95, "r²SCAN+rVV10": -6.98, "rev-vdW-DF2": -6.92, "r²SCAN+rVV10 with spin–orbit coupling": -6.97, "r²SCAN+rVV10 in the large cell": -7.0}, "above_the_valence_band_eV": {"HSE06": -0.44, "screened hybrid": 0.0, "r²SCAN+rVV10": -0.71, "rev-vdW-DF2": -0.76, "r²SCAN+rVV10 with spin–orbit coupling": -0.73, "r²SCAN+rVV10 in the large cell": -0.73}, "below_the_conduction_band_eV": {"HSE06": 2.71, "screened hybrid": 3.18, "r²SCAN+rVV10": 2.78, "rev-vdW-DF2": 2.23, "r²SCAN+rVV10 with spin–orbit coupling": 2.78, "r²SCAN+rVV10 in the large cell": 2.8}, "notes_on_the_results": {"caution": ["In HSE06 and the screened hybrid the perfect sheet's own level for trapped holes is deeper than this one or within 0.2 eV of it, so in this step the defect holds them little better, if at all."]}}, {"transition": "(+1/0)", "from_the_vacuum_eV": {"HSE06": -5.29, "screened hybrid": -5.42, "r²SCAN+rVV10": -5.32, "rev-vdW-DF2": -5.34, "r²SCAN+rVV10 with spin–orbit coupling": -5.32, "r²SCAN+rVV10 in the large cell": -5.32}, "above_the_valence_band_eV": {"HSE06": 1.14, "screened hybrid": 1.53, "r²SCAN+rVV10": 0.95, "rev-vdW-DF2": 0.82, "r²SCAN+rVV10 with spin–orbit coupling": 0.92, "r²SCAN+rVV10 in the large cell": 0.95}, "below_the_conduction_band_eV": {"HSE06": 1.13, "screened hybrid": 1.65, "r²SCAN+rVV10": 1.12, "rev-vdW-DF2": 0.64, "r²SCAN+rVV10 with spin–orbit coupling": 1.12, "r²SCAN+rVV10 in the large cell": 1.12}}, {"transition": "(0/-1)", "from_the_vacuum_eV": {"HSE06": -4.55, "screened hybrid": -4.6, "r²SCAN+rVV10": -4.53, "rev-vdW-DF2": -4.67, "r²SCAN+rVV10 with spin–orbit coupling": -4.52, "r²SCAN+rVV10 in the large cell": -4.53}, "above_the_valence_band_eV": {"HSE06": 1.89, "screened hybrid": 2.34, "r²SCAN+rVV10": 1.74, "rev-vdW-DF2": 1.48, "r²SCAN+rVV10 with spin–orbit coupling": 1.72, "r²SCAN+rVV10 in the large cell": 1.74}, "below_the_conduction_band_eV": {"HSE06": 0.38, "screened hybrid": 0.84, "r²SCAN+rVV10": 0.33, "rev-vdW-DF2": -0.02, "r²SCAN+rVV10 with spin–orbit coupling": 0.33, "r²SCAN+rVV10 in the large cell": 0.33}}], "agreement_of_the_methods": "HSE06, r²SCAN+rVV10 and rev-vdW-DF2 agree on the sign of the formation energy from the elements, and span 0.82 eV, or 33% of the largest. HSE06, screened hybrid, r²SCAN+rVV10 and rev-vdW-DF2 agree on its charge at mid-gap, though a level lies close to there. From the vacuum, the 4 functionals' (+2/+1) levels span 0.10 eV, or 4% of HSE06's gap. From the vacuum, the 4 functionals' (+1/0) levels span 0.13 eV, or 6% of HSE06's gap. From the vacuum, the 4 functionals' (0/-1) levels span 0.14 eV, or 6% of HSE06's gap.", "states": [{"charge": 2, "method": "HSE06", "net_spin_μB": 1, "structure": "One Cl lies 0.46 Å inwards and 0.11 Å sideways from a site of Se, with 3 In at 2.67, 2.75 and 2.85 Å. A site of Se is empty, and around it In–In is 3.60, 3.94 and 4.35 Å, against 4.04 Å in the perfect sheet. The two sites are 4.04 Å apart, in one plane of atoms. The sheet bends by 0.2 Å across the cell.", "largest_moments_μB": ["In 0.29", "In 0.14", "In 0.10", "Se 0.08", "In 0.07", "Se 0.06"], "Bader_charges_e": ["Cl -0.68"], "one_electron_levels_in_the_gap_eV": {"HSE06": ["0.16: up, filled, 61% on In, 38% on Se", "1.93: up, empty, 70% on In, 26% on Se", "2.02: up, empty, 67% on In, 32% on Se", "0.92: down, empty, 68% on In, 31% on Se", "2.10: down, empty, 67% on In, 30% on Se", "2.22: down, empty, 61% on In, 37% on Se"], "r²SCAN+rVV10 with spin–orbit coupling": ["0.41: empty", "1.48: empty", "1.61: empty", "1.69: empty", "1.82: empty"]}, "charge_correction_eV": 2.69, "nearest_atoms": ["Cl 0.98 -1.70 2.05", "In -1.23 -0.15 1.15", "In 3.23 -0.56 1.19", "In 1.04 -4.32 1.23", "In -3.15 2.91 1.15", "In 1.21 2.94 1.09", "Se -2.90 -1.67 2.52", "Se 1.00 5.09 2.55", "Se -2.97 5.10 2.55", "Se 2.96 1.67 2.56", "Se -0.96 -5.24 2.63", "Se 5.03 -1.79 2.61", "Se -4.97 1.72 2.58", "Se 3.04 -5.25 2.62"]}, {"charge": 1, "method": "HSE06", "net_spin_μB": 0, "structure": "One Cl lies 0.42 Å inwards and 0.08 Å sideways from a site of Se, with 2 In at 2.64 and 2.70 Å. From it, that site's other neighbours are 1 In at 2.98 Å. A site of Se is empty, and around it In–In is 3.26 (×2) and 3.77 Å, against 4.04 Å in the perfect sheet. The two sites are 4.04 Å apart, in one plane of atoms. Of the host's atoms, these have drawn together: In–In from 4.04 to 3.26 Å (×2). The sheet bends by 0.2 Å across the cell.", "Bader_charges_e": ["Cl -0.68"], "one_electron_levels_in_the_gap_eV": {"HSE06": ["0.24: filled, 57% on In, 42% on Se", "1.86: empty, 69% on In, 28% on Se", "2.22: empty, 63% on In, 35% on Se"], "r²SCAN+rVV10 with spin–orbit coupling": ["0.15 (×2): filled", "1.53 (×2): empty", "1.87 (×2): empty"]}, "charge_correction_eV": 0.67, "nearest_atoms": ["Cl 1.00 -1.71 2.10", "In -1.17 0.12 1.19", "In 0.80 2.71 1.20", "In 3.19 -0.56 1.19", "In -2.96 2.84 1.20", "In 1.04 -4.26 1.22", "Se -2.83 -1.56 2.49", "Se 0.93 5.02 2.52", "Se 2.87 1.66 2.53", "Se -2.98 5.10 2.54", "Se -4.94 1.75 2.55", "Se -0.97 -5.20 2.62", "Se 5.02 -1.78 2.60", "Se 3.03 -5.24 2.61"]}, {"charge": 0, "method": "HSE06", "net_spin_μB": 1, "structure": "One In lies 1.07 Å sideways from a site of In, with 1 Se at 2.77 Å and 3 In at 2.83, 2.97 and 3.01 Å. One Cl lies 0.29 Å inwards and 0.17 Å sideways from a site of Se, with 2 In at 2.59 Å. A site of Se is empty, and around it In–In is 3.96 Å, against 4.04 Å in the perfect sheet.", "largest_moments_μB": ["In 0.21", "In 0.18", "In 0.13", "In 0.09", "Se 0.05"], "Bader_charges_e": ["In +0.33", "Cl -0.66"], "one_electron_levels_in_the_gap_eV": {"HSE06": ["0.05: up, filled, 67% on Se, 33% on In", "0.29: up, filled, 55% on In, 44% on Se", "1.12: up, filled, 69% on In, 29% on Se", "0.06: down, filled, 67% on Se, 33% on In", "0.43: down, filled, 58% on In, 41% on Se", "1.86: down, empty, 70% on In, 28% on Se"], "r²SCAN+rVV10 with spin–orbit coupling": ["0.05 (×2): filled", "0.26: filled", "0.35: filled", "1.04: filled", "1.56: empty"]}, "nearest_atoms": ["In -0.90 0.32 1.28", "Cl 1.54 -1.94 2.31", "Se -2.46 -1.58 2.55", "In 1.22 2.45 1.33", "In 1.45 -4.33 1.32", "In 3.57 -0.69 1.29", "In -2.73 2.66 1.20", "In -0.69 -0.54 -1.41", "Se 1.30 4.88 2.53", "In -2.55 -3.98 1.40", "In -4.65 -0.66 1.37", "Se -2.65 4.97 2.52", "Se 5.46 -1.91 2.65", "Se -0.59 -5.28 2.66", "Se 3.44 -5.38 2.66", "Se 3.38 1.54 2.63"]}, {"charge": -1, "method": "HSE06", "net_spin_μB": 0, "structure": "One In lies 1.21 Å sideways from a site of In, with 1 Se at 2.82 Å and 3 In at 2.83 (×2) and 2.88 Å. One Cl lies 0.22 Å inwards and 0.26 Å sideways from a site of Se, with 2 In at 2.57 and 2.59 Å. A site of Se is empty, and around it In–In is 4.07 Å, against 4.04 Å in the perfect sheet.", "Bader_charges_e": ["In +0.31", "Cl -0.66"], "one_electron_levels_in_the_gap_eV": {"HSE06": ["0.03: filled, 65% on Se, 34% on In", "0.19: filled, 65% on Se, 35% on In", "0.56: filled, 57% on In, 42% on Se", "1.31: filled, 70% on In, 29% on Se"], "r²SCAN+rVV10 with spin–orbit coupling": ["0.19 (×2): filled", "0.52 (×2): filled", "1.27 (×2): filled"]}, "charge_correction_eV": 0.67, "nearest_atoms": ["In -0.80 0.61 1.41", "Cl 1.78 -1.83 2.44", "In 1.40 2.46 1.50", "Se -2.33 -1.42 2.63", "In 1.61 -4.16 1.38", "In 3.74 -0.53 1.35", "In -0.57 -0.30 -1.27", "In -2.65 2.74 1.23", "In -2.41 -3.80 1.47", "Se 1.45 5.01 2.56", "In -4.49 -0.48 1.42", "Se 5.65 -1.77 2.67", "Se 3.62 -5.24 2.69", "Se -2.52 5.10 2.53", "Se -0.44 -5.12 2.71", "Se 3.67 1.68 2.73"]}], "lowest_neutral_shapes_of_the_search": [{"method": "r²SCAN+rVV10, roughly, in the small cell", "above_the_lowest_eV": 0.0, "net_spin_μB": 1, "structure": "One Cl lies 0.33 Å inwards and 0.11 Å sideways from a site of Se, with 2 In at 2.61 and 2.64 Å. From it, that site's other neighbours are 1 In at 3.37 Å. A site of Se is empty, and around it In–In is 2.89, 3.07 and 3.85 Å, against 4.01 Å in the perfect sheet. The two sites are 4.01 Å apart, in one plane of atoms. Of the host's atoms, these have drawn together: In–In from 4.01 to 2.89 Å and In–In from 4.01 to 3.07 Å."}, {"method": "r²SCAN+rVV10, roughly, in the small cell", "above_the_lowest_eV": 0.7, "net_spin_μB": 1, "structure": "One Cl lies 0.05 Å outwards and 0.92 Å sideways from a site of Se, with 2 In at 2.60 and 2.63 Å. From it, that site's other neighbours are 1 In at 3.44 Å. A site of Se is empty, and around it In–In is 2.90, 4.02 and 4.07 Å, against 4.01 Å in the perfect sheet. The two sites are 4.01 Å apart, in one plane of atoms. Of the host's atoms, these have drawn together: In–In from 4.01 to 2.90 Å."}, {"method": "r²SCAN+rVV10, roughly, in the small cell", "above_the_lowest_eV": 0.76, "net_spin_μB": 1, "structure": "One Cl lies 0.23 Å outwards and 0.45 Å sideways from a site of Se, with 2 In at 2.59 and 2.61 Å. From it, that site's other neighbours are 1 In at 3.36 Å. A site of Se is empty, and around it In–In is 2.96, 4.61 and 4.82 Å, against 4.01 Å in the perfect sheet. The two sites are 4.01 Å apart, in one plane of atoms. Of the host's atoms, these have drawn together: In–In from 4.01 to 2.96 Å and In–In from 4.01 to 3.07 Å."}, {"method": "r²SCAN+rVV10, roughly, in the small cell", "above_the_lowest_eV": 1.43, "net_spin_μB": 3, "structure": "One Cl lies 0.88 Å sideways from a site of Se, with 2 In at 2.62 Å. From it, that site's other neighbours are 1 In at 3.37 Å. A site of Se is empty, and around it In–In is 3.03, 3.66 and 3.70 Å, against 4.01 Å in the perfect sheet. The two sites are 4.01 Å apart, in one plane of atoms. Of the host's atoms, these have drawn together: In–In from 4.01 to 3.03 Å."}], "run_times": ["r²SCAN+rVV10 single point in our DFT code (36 atoms): 12 s on 4 vCPUs (AMD EPYC).", "r²SCAN+rVV10 rough relaxations of the search, up to eight in turn, in our DFT code, 19 runs (35 atoms): 47 to 1,394 s each on 4 vCPUs (AMD EPYC 9755).", "relaxations with a learned potential, and not DFT (35 atoms): 3 s on one shared H100.", "r²SCAN+rVV10 single point in our DFT code, 6 runs (143 to 144 atoms): 79 to 392 s each on 16 vCPUs (AMD EPYC, AMD EPYC 9755, Intel Xeon Platinum 8488C).", "r²SCAN+rVV10 relaxation in our DFT code, 11 runs (143 atoms): 368 to 845 s each on 16 vCPUs (AMD EPYC 9755, Intel Xeon Platinum 8375C).", "HSE06 single point in our DFT code (144 atoms): 15 s on one H200.", "HSE06 relaxation in our DFT code, 12 runs (143 atoms): 17 to 38 s each on one H100.", "HSE06 search for a lower electronic state in our DFT code, 4 runs (143 atoms): 46 to 61 s each on one H100.", "r²SCAN+rVV10 search for a lower electronic state in our DFT code, 3 runs (143 atoms): 575 to 1,065 s each on 16 vCPUs (AMD EPYC 9755).", "screened hybrid single point in our DFT code (144 atoms): 53 s on one H200.", "screened hybrid single point with a search for a lower electronic state in our DFT code, 4 runs (143 atoms): 83 to 170 s each on one H100.", "rev-vdW-DF2 single point in our DFT code (144 atoms): 48 s on 16 vCPUs (AMD EPYC).", "rev-vdW-DF2 relaxation with a search for a lower electronic state in our DFT code, 4 runs (143 atoms): 170 to 604 s each on 16 vCPUs (AMD EPYC 9755, Intel Xeon 6975P-C).", "r²SCAN+rVV10 spin–orbit single point in our DFT code (144 atoms): 18 s on one H200.", "r²SCAN+rVV10 spin–orbit single point with a search for a lower electronic state in our DFT code, 4 runs (143 atoms): 18 to 59 s each on one H100.", "r²SCAN+rVV10 single point in our DFT code (256 atoms): 119 s on 32 vCPUs (AMD EPYC).", "r²SCAN+rVV10 relaxation in our DFT code, 4 runs (255 atoms): 22 to 54 s each on one H100.", "r²SCAN+rVV10 search for a lower electronic state in our DFT code, in which at least one calculation stopped for want of memory (143 atoms): 373 s on 16 vCPUs (AMD EPYC 9755).", "r²SCAN+rVV10 search for a lower electronic state in our DFT code (143 atoms): 18 s on one H100."]}